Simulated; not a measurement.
{"material": "amorphous Co₇₃B₂₂Zr₅", "nominal_atomic_percent": {"B": 22.0, "Co": 73.0, "Zr": 5.0}, "how_its_cells_were_made": "The learned potential PET-OMat-S 1.0 cooled 4 melts of about 100 atoms (starting temperature 2400 to 2600 K) at 67 to 72 K/ps, with its pressure corrected to DFT's, to 45% of their starting temperature, and then to 300 K in a few ps. VASP, in r²SCAN at one k-point, with collinear spin from a ferromagnetic start, then relaxed each glass's atoms and volume at 0 K. So fast a quench leaves more disorder than a real glass has, and the composition may really crystallise or unmix.", "cell": "Number 2 of 4. One cell's values scatter about the glass's.", "atoms_in_the_cell": {"B": 22, "Co": 74, "Zr": 5}, "structure": {"method": "A learned potential's quench, relaxed in r²SCAN by VASP.", "cubic_cell_side_angstrom": 10.073, "positions_angstrom": {"B": [[9.63, 7.57, 4.52], [6.85, 0.86, 0.64], [6.78, 2.03, 3.45], [8.51, 1.36, 2.93], [0.18, 9.01, 1.79], [0.88, 5.58, 2.41], [6.73, 3.7, 9.86], [1.57, 1.88, 4.18], [2.03, 6.07, 6.54], [2.49, 9.69, 6.08], [5.11, 5.63, 2.46], [3.8, 2.95, 2.0], [9.28, 9.86, 9.18], [4.77, 9.85, 2.61], [9.55, 4.35, 7.05], [2.37, 2.75, 7.26], [0.85, 6.12, 9.46], [9.58, 4.2, 5.06], [4.95, 6.94, 3.66], [5.84, 7.48, 0.61], [4.52, 3.19, 5.15], [9.32, 4.49, 2.01]], "Co": [[5.54, 9.47, 0.63], [3.41, 0.91, 0.38], [1.13, 0.31, 0.26], [2.84, 7.0, 3.31], [0.12, 8.19, 9.96], [0.55, 0.91, 2.5], [6.53, 8.79, 7.05], [4.62, 2.58, 7.2], [1.11, 3.37, 5.79], [0.96, 1.09, 6.41], [7.93, 5.02, 5.88], [9.61, 2.48, 1.24], [5.47, 3.57, 3.3], [5.5, 2.06, 9.52], [9.18, 5.7, 3.72], [8.86, 0.57, 7.39], [5.24, 4.11, 1.0], [4.55, 7.93, 2.08], [6.57, 2.82, 5.45], [1.64, 5.43, 4.5], [9.16, 9.41, 3.5], [6.8, 5.82, 9.91], [10.01, 6.19, 6.1], [1.78, 7.77, 5.41], [3.15, 8.66, 9.9], [1.21, 4.77, 7.95], [0.6, 7.51, 2.95], [7.21, 9.88, 9.01], [5.15, 5.0, 8.46], [3.07, 6.32, 8.54], [2.82, 0.94, 8.1], [3.21, 4.46, 6.5], [0.94, 9.59, 8.1], [2.93, 3.29, 3.86], [3.09, 1.62, 5.58], [8.19, 3.42, 3.74], [0.92, 4.49, 0.63], [3.05, 1.04, 2.9], [4.67, 10.02, 6.24], [3.1, 8.58, 7.61], [8.74, 2.65, 6.4], [6.88, 0.21, 2.61], [4.29, 6.18, 0.45], [8.79, 8.2, 7.72], [3.0, 4.82, 2.05], [5.59, 4.7, 6.21], [5.11, 1.19, 4.19], [8.74, 0.12, 1.01], [1.42, 9.88, 4.35], [7.26, 2.61, 1.54], [7.8, 7.85, 9.86], [6.54, 5.83, 4.18], [9.85, 9.07, 5.87], [6.63, 1.48, 7.42], [9.72, 1.63, 4.56], [5.22, 7.68, 8.79], [1.05, 7.32, 7.84], [3.58, 9.13, 4.19], [9.06, 5.89, 8.47], [1.91, 2.52, 1.43], [0.6, 3.59, 3.26], [5.82, 8.64, 4.29], [7.3, 4.99, 2.08], [5.17, 1.61, 1.78], [4.88, 10.07, 8.51], [2.26, 9.06, 2.0], [2.0, 6.79, 0.95], [9.4, 6.31, 1.03], [6.89, 6.48, 7.49], [7.35, 3.95, 7.92], [7.99, 2.0, 9.36], [4.1, 5.21, 4.34], [7.85, 7.46, 5.42], [8.62, 4.25, 0.05]], "Zr": [[7.48, 0.31, 5.2], [3.2, 3.59, 9.48], [4.47, 7.07, 6.1], [7.55, 7.7, 2.47], [0.36, 2.42, 8.74]]}}, "density": {"method": "The volume that VASP's r²SCAN gave after the learned potential's quench.", "known_error": "Against 31 measured amorphous metals it was 3% high on average, and its root-mean-square error in a change was 9%.", "g_per_cm3": 8.21}}